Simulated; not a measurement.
{"title": "As₂(g) → As₂*, on InP(110)", "sort": "adsorption of a growth species", "process": "epitaxy on InP from the vapour, or its doping, pretreatment or contamination", "equation": "As₂(g) → As₂*", "surface": "InP(110): unreconstructed, and the face of cleavage rather than the usual one of growth. It is clean. In the equation, * marks a group on the surface.", "molecules": ["diarsenic"], "series": [{"series": "adsorption of a growth species, as the face changes (reaction: As₂(g) → As₂*; crystal: InP; cover: none)", "what_changes": "the face", "here": "(110)"}, {"series": "adsorption of a growth species, as the reaction changes (crystal: InP; face: (110); cover: none)", "what_changes": "the reaction", "here": "As₂(g) → As₂*"}, {"series": "adsorption of a growth species, as the crystal changes (reaction: As₂(g) → As₂*; face: (110); cover: none)", "what_changes": "the crystal", "here": "InP"}], "method": {"slab": "The slab has 5 atomic layers, and was built at the bulk's r²SCAN+rVV10 lattice constants. Its lowest layer is held, as is the underside's ending of H. The top's reconstruction and cover were chosen, and weren't tested against others. For this record DFT relaxed all but the 24 held atoms of the slab's 72 (In₃₀P₃₀H₁₂), in a periodic cell of 12.49 by 11.77 Å at 90° (1.47 nm²) that is 25 Å high.", "dft": "Plane-wave PAW DFT in our DFT code, with a cutoff of 510 eV (around which the plane waves fade out), a 2×2 mesh of k-points shifted from Γ by 0.5 and 0.5 of a step, Gaussian smearing of 0.02 eV and a dipole correction. Each gas is one molecule in a box, at the same cutoff. Structures were converged on r²SCAN+rVV10's own forces, to 0.03 eV/Å unless a doubt says otherwise, by our optimiser, in which a learned potential only chooses the next point. Each energy is then a single point with a search for lower electronic states, magnetic ones included. The values in HSE06-D3(BJ), rev-vdW-DF2, RPBE and ωB97M-V are such single points on r²SCAN+rVV10's structures, and not those methods' own minima or saddles. RPBE has no dispersion term, so can put a state that dispersion binds, as it does a large adsorbed molecule, far too high.", "search": "Where a state's sites or forms were searched, that was done with the potential PET-MAD (PET-MAD-S 1.6, learned from r²SCAN without spin), with D3(BJ) added. DFT relaxed the lowest few, and its lowest is given, passing over any that were seen to have split or swapped atoms. A lower form may exist. The potential also began with the molecule inside the surface's bonds, and from the forms that like molecules took on like faces."}, "known_errors": ["This sort of step hasn't been checked against measurements. Where 17 of our saddles' energies from the gas were set against experiments, mostly for small molecules on silicon and metals, r²SCAN+rVV10 was off by 0.38 eV on average (70% of their mean size), and too low in 16. On the same structures the error was 0.30 eV (55%) in rev-vdW-DF2, 0.28 eV (51%) in RPBE.", "On our structures, mostly of non-metals, VASP's single points repeated 133 of r²SCAN+rVV10's barriers to 0.008 eV on average (1% of their mean size), and 159 reaction energies to 0.012 eV (1%). A finer k-mesh moved such values by under 0.01 eV on average (under 1%), and by 0.17 eV at most.", "Energies are electronic ones, extrapolated to no smearing, with no zero-point, thermal or entropy terms and no spin–orbit coupling. They hold for this slab and coverage, and the slab's size wasn't varied for this case."], "doubts": ["Some of these results are doubtful; see the notes after them."], "values": [{"quantity": "adsorption energy", "definition": "The energy with the molecule in the lowest place that was found, less that of the surface and the molecule apart, so it's negative where it binds. No path from the gas was calculated.", "eV": {"r²SCAN+rVV10": -1.47, "HSE06-D3(BJ)": -1.76, "rev-vdW-DF2": -1.38, "RPBE": -0.73, "ωB97M-V": -1.08}, "agreement": "The slab's 4 methods with dispersion agree on the sign, and span 0.68 eV, or 46% of r²SCAN+rVV10's value. RPBE, without dispersion, has the same sign as r²SCAN+rVV10."}], "states": {"about": "All of these are r²SCAN+rVV10's, unless a key names another method. An atom's number is its place in the cell, and a bonded neighbour is any atom within about 1.3 times the sum of the covalent radii, which at a saddle can be a mere contact. A slab's gap and edges are those of the whole thin slab at its k-points, surface states and underside included, so they aren't the material's own. Those points omit Γ, so they can overstate even the slab's gap, and serve only to compare states. Where a molecule has no bound empty level, its LUMO is a state of its box. The dipole is the whole cell's, and is positive where its positive end is on top.", "each": [{"state": "the surface", "formula": "In₃₀P₃₀H₁₂", "forms_relaxed_by_dft": 1, "gap_eV": {"r²SCAN+rVV10": 1.96, "HSE06-D3(BJ)": 2.37}, "band_edges_from_the_vacuum_eV": {"r²SCAN+rVV10": {"highest_filled": -5.62, "lowest_empty": -3.66}, "HSE06-D3(BJ)": {"highest_filled": -5.82, "lowest_empty": -3.45}}, "dipole_e_Å": -0.02}, {"state": "As₂ in the gas", "formula": "As₂", "bonded_neighbours_Å": {"As1": "As2 2.09", "As2": "As1 2.09"}, "bader_charges_e": {"As1": 0.0, "As2": 0.0}, "homo_lumo_gap_eV": {"r²SCAN+rVV10": 3.47, "HSE06-D3(BJ)": 4.04}}, {"state": "As₂ on the surface", "formula": "In₃₀As₂P₃₀H₁₂", "forms_relaxed_by_dft": 11, "bonded_neighbours_Å": {"As73": "P4 2.36, As74 2.43, In16 2.70, In8 3.31", "As74": "As73 2.43, P5 2.45, In2 2.85"}, "bader_charges_e": {"As73": -0.22, "As74": -0.1}, "gap_eV": {"r²SCAN+rVV10": 1.48, "HSE06-D3(BJ)": 1.88}, "band_edges_from_the_vacuum_eV": {"r²SCAN+rVV10": {"highest_filled": -5.56, "lowest_empty": -4.08}, "HSE06-D3(BJ)": {"highest_filled": -5.75, "lowest_empty": -3.87}}, "dipole_e_Å": -0.09, "positions_Å": "In2 4.33 0.07 15.66; P4 2.02 5.25 17.04; P5 5.83 4.12 15.67; In8 3.91 5.81 15.51; In16 2.20 2.73 13.66; As73 2.35 3.02 16.34; As74 4.62 2.53 17.08"}]}, "notes_on_the_results": {"doubts": ["With the molecule on it, the slab's own P4–In16 parted, so the adsorption energy includes that opening."]}, "run_times": ["relaxations with the learned potential PET-MAD and D3(BJ), 3 runs (74 atoms): 74 to 114 s each on 8 vCPUs (AMD EPYC, Intel Xeon).", "r²SCAN+rVV10 relaxation in our DFT code, with the learned potential PET-MAD choosing the steps, 14 runs (72 to 74 atoms): 54 to 346 s each on 16 vCPUs (AMD EPYC, AMD EPYC 9755, Intel Xeon, Intel Xeon 6975P-C).", "r²SCAN+rVV10 single point in our DFT code, with a search for lower electronic states, 14 runs (72 to 74 atoms): 83 to 1,225 s each on 16 vCPUs (AMD EPYC, Intel Xeon).", "rev-vdW-DF2 single point in our DFT code, with a search for lower electronic states, 2 runs (72 to 74 atoms): 91 to 196 s each on 16 vCPUs (Intel Xeon, Intel Xeon 6975P-C).", "RPBE single point in our DFT code, with a search for lower electronic states, 2 runs (72 to 74 atoms): 102 to 145 s each on 16 vCPUs (AMD EPYC 9755, Intel Xeon).", "HSE06-D3(BJ) single point in our DFT code, with a search for lower electronic states (72 atoms): 1,058 s on 16 vCPUs (AMD EPYC 9755).", "ωB97M-V single point in our DFT code, with a search for lower electronic states (72 atoms): 3,164 s on 16 vCPUs (Intel Xeon 6975P-C).", "r²SCAN+rVV10 relaxation of a molecule in our DFT code, with the learned potential PET-MAD choosing the steps (2 atoms): 14 s on 8 vCPUs (AMD EPYC).", "r²SCAN+rVV10 single point of a molecule in our DFT code, with a search for lower electronic states (2 atoms): 20 s on 8 vCPUs (AMD EPYC).", "rev-vdW-DF2 single point of a molecule in our DFT code, with a search for lower electronic states (2 atoms): 10 s on 8 vCPUs (AMD EPYC).", "RPBE single point of a molecule in our DFT code, with a search for lower electronic states (2 atoms): 8 s on 8 vCPUs (AMD EPYC).", "HSE06-D3(BJ) single point of a molecule in our DFT code, with a search for lower electronic states (2 atoms): 11 s on 8 vCPUs (AMD EPYC).", "ωB97M-V single point of a molecule in our DFT code, with a search for lower electronic states (2 atoms): 32 s on 8 vCPUs (AMD EPYC).", "HSE06-D3(BJ) single point in our DFT code, with a search for lower electronic states (74 atoms): 26 s on one H100.", "ωB97M-V single point in our DFT code, with a search for lower electronic states (74 atoms): 58 s on one H100."]}